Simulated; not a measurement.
{"formula": "Sc4RhAg3", "space_group": "P4/mmm", "property": "optical response and colour of a metal", "method": {"name": "r²SCAN", "program": "dft", "known_error": "In our tests on 21 metals, its reflectance near 633 nm missed the measured one by 4 percentage points in the median, but by 19 to 28 in copper, TiN and AuAl₂, and in an earlier test by 38 in VN."}, "notes": ["The spectrum is that of independent particles, without local fields or spin–orbit coupling. The free electrons' damping isn't calculated, but taken as 0.1 eV. The transitions between bands are smeared by 0.1 eV, and their lifetimes, which would smooth peaks and dips, are left out.", "A reflectance is a flat surface's at normal incidence, and the colour is that of its mirror reflection in daylight. They and ε are means over polarisations. The film is free-standing and has that mean ε, and the sunlight is AM1.5G. The sphere is far smaller than the wavelength, and a value for a range is a mean over photon energy. The dip is the lowest clear local minimum from 390 to 750 nm, and its place is only rough.", "r²SCAN puts the filled d bands of Ag too high, so any transitions from them begin too low, in a true metal by some tenths of an eV.", "The lowest plasmon is taken as the first energy at which ε₁ rises through zero with an ε₂ under 2, or under 5 if that zero is sharp. The strongest peak of energy loss can lie far higher. Over 8 eV ε₁ often grazes zero, so the plasmon can be many eV wide, and another zero could have counted. Its energy hasn't been tested against measurement."], "structure": {"cell": {"a": 3.322, "c": 13.803}, "sites": [["Sc", "2g", 0, 0, 0.1124], ["Sc", "2g", 0, 0, 0.3711], ["Rh", "1c", 0.5, 0.5, 0], ["Ag", "1d", 0.5, 0.5, 0.5], ["Ag", "2h", 0.5, 0.5, 0.2431]], "relaxed_in": "r²SCAN", "starting_structure": "a calculated one from the Alexandria database"}, "values": {"unscreened_plasma_energy_of_free_electrons_eV": 5.38, "polarisation_of_plasmon_and_onset": "none, as they are those of the mean ε", "lowest_plasmon_eV": 11.42, "interband_onset_eV": null, "reflectance_percent": {"450 nm": 33, "550 nm": 34, "633 nm": 46, "650 nm": 48}, "permittivity_at_633_nm": {"ε1": -2.5, "ε2": 6.8}, "dip_in_reflectance": {"wavelength_nm": 490, "reflectance_percent": 32}, "interband_ε2": {"0.5 eV": 35, "0.75 eV": 19, "1 eV": 11, "1.25 eV": 6.9, "1.5 eV": 6.8, "2 eV": 6.3, "3 eV": 8.1, "5 eV": 6.7}, "plasmonic_quality_−ε1/ε2_at_633_nm": 0.36, "colour_CIELAB": {"L*": 66, "a*": 8, "b*": 4, "C*": 9}, "sunlight_absorbed_by_an_opaque_piece_percent": 41, "daylight_through_a_10_nm_film_percent": 52, "width_of_hyperbolic_range_eV": 0.0, "absorption_of_a_small_sphere_in_water_um2_per_um3": {"400 to 700 nm": 26, "700 to 1350 nm": 9.9}, "mean_interband_ε2_from_800_to_2500_nm": 13}, "ground_state": {"method": "r²SCAN", "program": "dft", "energy_above_hull_meV_per_atom": 13, "magnetic_order": "none"}, "notes_on_the_results": {"notes": ["The free electrons' plasma energy is 5.38 eV (5.4 across c and 5.3 along c). The mean ε₁ first rises through zero at 2.17 eV, but with an ε₂ of 6.6 that is too damped to count as a plasmon. The lowest zero that is sharp, or has little loss, is the plasmon at 11.42 eV.", "Up to 8 eV, the mean ε₂ of the transitions between bands has local peaks of 9.3 at 3.9 eV and 8.3 at 6.5 eV. It is already over 1 at 0.3 eV, the lowest energy that is looked at, so no onset is given. A clear window, in which it stays under 1 just above the plasmon, is looked for only where the plasmon lies under 5 eV.", "At 633 nm, depending on the polarisation, it reflects 43% across c and 51% along c, a contrast of 7 points by the unrounded values.", "Between 0.5 and 5 eV, a small sphere of it in water absorbs with its most prominent peak at 2.03 eV, where its cross-section for each volume is 31 μm² per μm³ and ε is −2.5 + 6.2i for the polarisation that absorbs most. By 5 eV that cross-section has risen further, to 61. The sphere's plasmon needs ε₁ near −3.5 and a small ε₂.", "From 4.68 eV to 5.14 eV, ε₁ is negative for one polarisation and positive for another, and that is the widest of several such stretches. But to count as hyperbolic it has to be larger in size than ε₂ in both, and no such range is 0.05 eV wide. Within that stretch it comes nearest at 4.98 eV, where ε is 0.46 + 6.9i across c and −0.47 + 6.6i along c."]}, "run_times": {"this_property": ["r²SCAN single point with independent-particle optics (8 atoms, 392 k-points, 132 bands, k·p interpolation between the k-points): 85 s on 4 vCPUs (AMD EPYC)."]}}